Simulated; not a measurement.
{"formula": "AgBi5Nb4O18", "space_group": "Cm", "property": "band gap", "method": {"name": "HSE06, without phonons or spin–orbit coupling, but for the values that name the coupling", "program": "dft", "known_error": "In our tests on 25 oxides of early transition metals to which it gave 2 to 4 eV, HSE06 missed the measured gap, mostly an edge of absorption, by 0.4 eV on average, and was usually too wide."}, "notes": ["The change that spin–orbit coupling makes to the gap is from HSE06 made self-consistent with it.", "Coordinates of k are in the reciprocal axes of the conventional cell."], "values": {"band_gap_eV": 3.61, "gap_type": "indirect", "valence_top_at": "zone-boundary point k = (0.5, 0.5, −0.5)", "conduction_bottom_at": "zone-boundary point k = (0, 1, 0)", "least_direct_gap_eV": 3.83, "least_direct_gap_at": "Γ", "band_gap_with_spin_orbit_eV": 3.33, "least_direct_gap_with_spin_orbit_eV": 3.53}, "structure": {"cell": {"a": 5.502, "b": 25.062, "c": 5.548, "beta": 90.82}, "sites": [["Ag", "2a", 0.0002, 0, -0.0003], ["Bi", "2a", 0.4825, 0, 0.538], ["Bi", "4b", 0.0414, 0.3008, 0.5609], ["Bi", "4b", 0.4865, 0.2999, 0.0598], ["Nb", "4b", 0.0022, 0.0837, 0.4867], ["Nb", "4b", 0.5, 0.0849, 0.9927], ["O", "2a", 0.0877, 0, 0.4424], ["O", "2a", 0.4477, 0, 0.9347], ["O", "4b", 0.0815, 0.3434, 0.9502], ["O", "4b", 0.222, 0.0917, 0.1744], ["O", "4b", 0.2238, 0.4317, 0.2484], ["O", "4b", 0.2465, 0.2506, 0.2743], ["O", "4b", 0.2783, 0.2494, 0.7763], ["O", "4b", 0.2974, 0.4339, 0.7417], ["O", "4b", 0.3153, 0.0841, 0.6621], ["O", "4b", 0.4452, 0.343, 0.4717]], "relaxed_in": "r²SCAN", "starting_structure": "a calculated one from the Materials Project"}, "ground_state": {"method": "r²SCAN", "program": "dft", "energy_above_hull_meV_per_atom": 10, "band_gap_eV": 2.48, "band_gap_with_spin_orbit_eV": 2.25, "magnetic_order": "none"}, "run_times": {"this_property": ["HSE06 single point with band energies, 2 runs (28 atoms): 41 s (12 k-points, bands at 4 k-points) and 83 s (36 k-points, bands at 5 k-points) on 16 vCPUs (AMD EPYC).", "HSE06+SOC single point with band energies (28 atoms, 12 k-points, bands at 4 k-points): 3.5 min on 32 vCPUs (AMD EPYC).", "Together these used 2.4 vCPU-hours."]}}